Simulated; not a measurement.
{"formula": "SrSiO3", "space_group": "C2/c", "property": "Seebeck coefficient against doping and temperature", "of": {"carriers": "electrons"}, "method": {"name": "Boltzmann equation at a constant relaxation time, on HSE06's bands with spin–orbit coupling, as our own script fitted them to its levels and r²SCAN's", "program": "The DFT code and BoltzTraP2 26.3.1", "known_error": "In our only tests with gaps over 1 eV in r²SCAN, on three oxides and TiCoSb, whose gaps reach 2.2 eV, it fell short of all 14 measured coefficients, typically by a third. Our checks add no k-points between the lines that a note describes, so a value can occasionally be off by several times what they show, above all where many bands cross near an edge, as in a supercell."}, "notes": ["Each mass is that of one parabolic band with as many electrons and the same conductivity or Seebeck coefficient.", "The values without an axis are for grains of all orientations side by side. In so low a symmetry the axes are the conductivity's principal ones, which are found anew at each doping and temperature.", "While one sign of carrier conducts, the coefficient depends on how the relaxation time changes with energy, and not on its length. The second set of values has scattering in proportion to the density of states, which in doped crystals missed measurements by more, nearly always falling short, and sometimes had the wrong sign.", "The highest power factor is sought among the dopings of 10¹⁷ to 10²¹ per cm³ that give the coefficient the carriers' own sign, and leave the Fermi level within 0.5 eV of the gap.", "Doping only moves the Fermi level in the static crystal's bands, which is crude at 10²¹ per cm³. Phonon drag and polarons are left out, and whether the crystal can be so doped or so heated isn't calculated.", "The remaining notes are on the crystal's structure and ground state.", "The gap in r²SCAN is typically 20 to 30% too narrow, by our tests."], "structure": {"cell": {"a": 12.346, "b": 7.152, "c": 10.892, "beta": 111.61}, "sites": [["Sr", "4c", 0.25, 0.25, 0], ["Sr", "8f", 0.0869, 0.2404, 0.4991], ["Si", "4e", 0, 0.8316, 0.25], ["Si", "8f", 0.1239, 0.4579, 0.2463], ["O", "4e", 0, 0.3686, 0.25], ["O", "8f", 0.0472, 0.0654, 0.8892], ["O", "8f", 0.1067, 0.3105, 0.7482], ["O", "8f", 0.127, 0.4079, 0.105], ["O", "8f", 0.2224, 0.4059, 0.3846]], "relaxed_in": "r²SCAN", "starting_structure": "a measured one from the Crystallography Open Database"}, "values": {"net_doping_per_cm3": [1e+18, 1e+19, 1e+20, 1e+21], "seebeck_coefficient_microvolt_per_K": {"300 K": [-395, -205, -64, null], "600 K": [-485, -290, -118, null], "900 K": [-538, -341, -159, null]}, "seebeck_coefficient_with_scattering_by_density_of_states_microvolt_per_K": {"300 K": [-351, -165, -41, null], "600 K": [-438, -245, -83, null], "900 K": [-490, -294, -117, null]}, "seebeck_coefficient_by_axis_microvolt_per_K": {"best conducting": {"300 K": [null, -205, -64, null], "600 K": [-485, -290, -118, null], "900 K": [-538, -342, -159, null]}, "second": {"300 K": [-395, -205, -64, null], "600 K": [-485, -290, -118, null], "900 K": [-538, -342, -159, null]}, "third": {"300 K": [-395, -205, -64, null], "600 K": [-485, -289, -117, null], "900 K": [-538, -341, -158, null]}}, "conductivity_over_relaxation_time_1e18_per_ohm_m_s": {"300 K": [0.06, 0.6, 5.8, null], "600 K": [0.058, 0.58, 5.7, null], "900 K": [0.057, 0.57, 5.6, null]}, "conductivity_over_relaxation_time_by_axis_1e18_per_ohm_m_s": {"best conducting": {"300 K": [null, 0.6, 5.8, null], "600 K": [0.059, 0.59, 5.8, null], "900 K": [0.058, 0.58, 5.6, null]}, "second": {"300 K": [0.061, 0.6, 5.8, null], "600 K": [0.059, 0.59, 5.7, null], "900 K": [0.058, 0.58, 5.6, null]}, "third": {"300 K": [0.058, 0.58, 5.6, null], "600 K": [0.057, 0.57, 5.5, null], "900 K": [0.055, 0.55, 5.4, null]}}, "fermi_level_above_the_conduction_band_bottom_eV": {"300 K": [-0.05, 0.02, 0.16, null], "600 K": [-0.16, -0.04, 0.15, null], "900 K": [-0.29, -0.11, 0.12, null]}, "conductivity_mass_in_electron_masses": {"300 K": [0.47, 0.47, 0.49, null], "600 K": [0.48, 0.48, 0.5, null], "900 K": [0.49, 0.49, 0.51, null]}, "seebeck_mass_in_electron_masses": {"300 K": [0.46, 0.47, 0.47, null], "600 K": [0.47, 0.47, 0.47, null], "900 K": [0.47, 0.47, 0.48, null]}, "highest_power_factor_over_relaxation_time_1e10_W_per_m_K2_s": {"300 K": 2.8, "600 K": 7.9, "900 K": 14}, "doping_at_that_power_factor_per_cm3": {"300 K": 3e+19, "600 K": 8e+19, "900 K": 1e+20}, "seebeck_coefficient_at_that_power_factor_microvolt_per_K": {"300 K": -128, "600 K": -134, "900 K": -135}, "gap_of_these_bands_eV": 6.42}, "ground_state": {"method": "r²SCAN", "program": "dft", "energy_above_hull_meV_per_atom": 0, "magnetic_order": "none"}, "notes_on_the_results": {"notes": ["The bands are r²SCAN's, corrected by a fit to HSE06's own levels at 36 k-points. Near the edges the fit misses a point that is left out of it by about 1 meV, on average.", "The bands have a gap of 6.42 eV, against a gap of 5.33 eV in r²SCAN with spin–orbit coupling.", "Within 0.3 eV of their bottom, the conduction bands have minima at Γ (one valley).", "The sums count the calculated bands' states within 1.2 eV of the band edges, with BoltzTraP2's limit on the Fermi function's argument (fd._FD_XMAX) set to 60. For the second set, our script finds the mean squared velocity at each energy in bins of 0.005 meV, on up to eight randomly shifted k-meshes.", "BoltzTraP2 interpolated the bands from 394 k-points that symmetry leaves distinct, and misses further points near the edges by about 1 meV. The crystal's lattice planes lie up to 10.1 Å apart, so each k-point near a band edge was put on a line of 12 across the zone, at right angles to those planes. As a check, the sums were repeated with lines of half as many, and with a Fourier series that is smoother from one line to the next, each time with other random shifts. That changes the given tables of Seebeck coefficients and conductivities by 5% or less, with a coefficient's size taken as at least 86 μV/K and at most 500. Any that it changes by over 5%, or doesn't give, is null, as is an axis's coefficient wherever its conductivity is. So is any mass or power factor that rests on one, or itself changes by over 10%, or whose best doping isn't settled.", "A Seebeck coefficient is also null where the Fermi level would lie over 0.5 eV beyond the gap, which wasn't calculated."]}, "run_times": {"this_property": ["r²SCAN+SOC single point with band energies, 10 runs (30 atoms, 24 k-points): from 20 s (bands at 6 k-points) to 3.7 min (bands at 67 k-points) on 16 vCPUs, summing to 15 min.", "Gaussian-process model of a hybrid's correction to the bands, 3 runs: 1 to 2 s each on 4 vCPUs (AMD EPYC), summing to 4 s.", "HSE06+SOC single point with band energies, 5 runs (30 atoms, 15 k-points, bands at 6 k-points, light settings): 94 s to 1.8 min each on 32 vCPUs (AMD EPYC), summing to 8.5 min.", "BoltzTraP2, band interpolation and Boltzmann transport, 3 runs (30 atoms, 21 bands): from 22 s (259 irreducible k-points) to 25 s (394 irreducible k-points) on 4 vCPUs (AMD EPYC), summing to 71 s.", "BoltzTraP2, band interpolation and search for valleys (30 atoms, 21 bands, 131 irreducible k-points): 3 s on 4 vCPUs (AMD EPYC).", "Together these used 8.5 vCPU-hours."]}}